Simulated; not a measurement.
{"material": "Si₀.₉₀₆₂₅Ge₀.₀₉₃₇₅/Si₀.₇₁₈₇₅Ge₀.₂₈₁₂₅ on Si₀.₉₀₆₂₅Ge₀.₀₉₃₇₅(001)", "family": "junctions of silicon, germanium and tin", "design": {"substrate": "Si0.90625Ge0.09375", "face": "001", "first": "Si0.90625Ge0.09375", "second": "Si0.71875Ge0.28125"}, "junction": "Si₀.₉₀₆₂₅Ge₀.₀₉₃₇₅/Si₀.₇₁₈₇₅Ge₀.₂₈₁₂₅ on Si₀.₉₀₆₂₅Ge₀.₀₉₃₇₅(001)", "substrate": "Si0.90625Ge0.09375", "face": "001", "method": "VASP. Each layer is strained to the substrate's lattice and relaxed in r²SCAN+rVV10. Its band edges are HSE06's, plus the shift that spin–orbit coupling gives the valence edge in r²SCAN. A superlattice of the two, relaxed in r²SCAN, lines them up. An alloy's conduction edge is the centre of its lowest unfolded valley. Its valence edge comes from the centre of its cell's three top levels, split again by the standard three-band formula, with its parents' calculated splitting under this strain and the cell's own strength of spin–orbit coupling.", "check_against_measurements": {"summary": "Against 19 measured junctions on (001), the barrier for holes missed by 0.10 eV on average, which passed narrowly. Most were measured by only one laboratory each, 17 have pure silicon as one side, and only three differ in tin, by up to 10%. The four barriers for electrons all join silicon to alloys with at most 35% germanium, so those in germanium-rich or tin alloys are unchecked, as are junctions of germanium with its tin alloys, the (110) face and the gaps.", "properties": {"barrier for holes": {"bar": "met", "least_change_taken_as_resolved": "0.2 eV"}, "barrier for electrons": {"bar": "missed, with only four measured junctions against the six needed, though those were 0.05 eV off on average", "least_change_taken_as_resolved": "0.2 eV"}}}, "limits": "The atoms are at rest and the interfaces abrupt. Each layer is taken as coherent and uniform, whether or not it could be grown so. This method's gaps are mostly too small, by up to about 0.3 eV in cubic III–V compounds, 0.5 in cubic II–VI ones and 0.9 in ZnO, so it can close a narrow gap that is really open. Against the centre of the top levels in cells of 256 atoms, in r²SCAN without spin–orbit coupling, an alloy's valence edge was mostly within 0.04 eV, but up to 0.12 too low in alloys of very unlike anions, whose highest, partly localised level lay up to 0.18 above it. The small cell also mixes the valleys, so the conduction edge can lie 0.3 eV above the cell's lowest level, and is then uncertain by about 0.1.", "definition": "A barrier is the step in energy that a carrier meets in passing from the first layer into the second, as the mean of the superlattice's two interfaces. For electrons it is the second layer's conduction edge less the first's, and for holes the first layer's valence edge less the second's.", "barriers_eV": {"HSE06": {"electrons": 0.074, "holes": -0.178}, "HSE06 with spin–orbit coupling": {"electrons": 0.074, "holes": -0.195}}, "alignment_as_calculated": "of type II, with electrons in the first layer and holes in the second, whose edges lie 0.89 eV apart, though its smaller barrier is near enough to zero for the method's error to change the type", "first_layer": {"material": "Si0.90625Ge0.09375", "cell": "one special quasirandom structure of 32 atoms", "unstrained_a_by_Vegards_law_A": 5.452, "mean_strain_in_plane_percent": 0.0, "strain_along_growth_axis_percent": -0.06, "mean_tensile_stress_in_plane_GPa": 0.1, "mean_bond_lengths_A": {"Ge–Ge": 2.427, "Si–Ge": 2.386, "Si–Si": 2.354}, "band_gap_eV": {"HSE06": 1.105, "HSE06 with spin–orbit coupling": 1.08}, "HSE06_valleys_above_conduction_edge_eV": {"Δ": [0.01, 0.01, 0.0], "X": [0.1, 0.13, 0.09], "L": [0.98, 0.97, 0.98, 0.97], "Γ": [2.13]}, "splitting_of_top_two_valence_bands_from_its_parents_under_this_strain_eV": 0.0, "small_cells_own_highest_level_above_the_valence_edge_eV": 0.003, "structure_before_relaxing": {"cell_A": [[7.71, 0.0, 0.0], [0.0, 7.71, 0.0], [0.0, 0.0, 10.904]], "symbols": ["Si", "Si", "Si", "Si", "Si", "Si", "Si", "Si", "Si", "Si", "Si", "Si", "Si", "Si", "Si", "Si", "Si", "Si", "Si", "Si", "Si", "Si", "Ge", "Si", "Si", "Si", "Si", "Si", "Si", "Ge", "Si", "Ge"], "positions_A": [[0.0, 0.0, 0.682], [1.928, 0.0, 2.045], [1.928, 1.928, 3.408], [0.0, 1.928, 4.77], [0.0, 0.0, 6.134], [1.928, 0.0, 7.496], [1.928, 1.928, 8.86], [0.0, 1.928, 10.222], [0.0, 3.855, 0.682], [1.928, 3.855, 2.045], [1.928, 5.783, 3.408], [0.0, 5.783, 4.77], [0.0, 3.855, 6.134], [1.928, 3.855, 7.496], [1.928, 5.783, 8.86], [0.0, 5.783, 10.222], [3.855, 0.0, 0.682], [5.783, 0.0, 2.045], [5.783, 1.928, 3.408], [3.855, 1.928, 4.77], [3.855, 0.0, 6.134], [5.783, 0.0, 7.496], [5.783, 1.928, 8.86], [3.855, 1.928, 10.222], [3.855, 3.855, 0.682], [5.783, 3.855, 2.045], [5.783, 5.783, 3.408], [3.855, 5.783, 4.77], [3.855, 3.855, 6.134], [5.783, 3.855, 7.496], [5.783, 5.783, 8.86], [3.855, 5.783, 10.222]]}, "structure_after_relaxing": {"cell_A": [[7.71, 0.0, 0.0], [0.0, 7.71, 0.0], [0.0, 0.0, 10.897]], "symbols": ["Si", "Si", "Si", "Si", "Si", "Si", "Si", "Si", "Si", "Si", "Si", "Si", "Si", "Si", "Si", "Si", "Si", "Si", "Si", "Si", "Si", "Si", "Ge", "Si", "Si", "Si", "Si", "Si", "Si", "Ge", "Si", "Ge"], "positions_A": [[0.007, -0.002, 0.69], [1.924, 0.0, 2.053], [1.924, 1.924, 3.406], [0.004, 1.924, 4.763], [0.004, -0.001, 6.12], [1.924, 0.003, 7.488], [1.927, 1.927, 8.855], [0.028, 1.925, 10.241], [0.004, 3.859, 0.685], [1.924, 3.855, 2.053], [1.928, 5.786, 3.4], [0.007, 5.786, 4.757], [0.028, 3.855, 6.1], [1.924, 3.852, 7.487], [1.904, 5.783, 8.833], [0.005, 5.787, 10.219], [3.848, 0.02, 0.711], [5.786, 0.004, 2.048], [5.786, 1.928, 3.411], [3.851, 1.924, 4.763], [3.851, -0.004, 6.126], [5.787, -0.02, 7.468], [5.782, 1.902, 8.877], [3.826, 1.924, 10.242], [3.851, 3.835, 0.706], [5.786, 3.851, 2.048], [5.783, 5.782, 3.405], [3.848, 5.786, 4.757], [3.827, 3.858, 6.105], [5.786, 3.877, 7.466], [5.807, 5.807, 8.853], [3.852, 5.787, 10.22]]}}, "second_layer": {"material": "Si0.71875Ge0.28125", "cell": "one special quasirandom structure of 32 atoms", "unstrained_a_by_Vegards_law_A": 5.493, "mean_strain_in_plane_percent": -0.75, "strain_along_growth_axis_percent": 0.35, "mean_tensile_stress_in_plane_GPa": -1.1, "mean_bond_lengths_A": {"Ge–Ge": 2.416, "Si–Ge": 2.387, "Si–Si": 2.349}, "band_gap_eV": {"HSE06": 1.001, "HSE06 with spin–orbit coupling": 0.959}, "HSE06_valleys_above_conduction_edge_eV": {"Δ": [0.0, 0.0, 0.08], "X": [0.1, 0.12, 0.16], "L": [0.8, 0.8, 0.79, 0.8], "Γ": [2.09]}, "splitting_of_top_two_valence_bands_from_its_parents_under_this_strain_eV": 0.049, "small_cells_own_highest_level_above_the_valence_edge_eV": -0.001, "structure_before_relaxing": {"cell_A": [[7.71, 0.0, 0.0], [0.0, 7.71, 0.0], [0.0, 0.0, 11.064]], "symbols": ["Si", "Si", "Si", "Si", "Ge", "Si", "Si", "Ge", "Si", "Si", "Si", "Si", "Si", "Ge", "Si", "Si", "Ge", "Si", "Si", "Si", "Ge", "Ge", "Ge", "Si", "Si", "Si", "Ge", "Si", "Si", "Si", "Ge", "Si"], "positions_A": [[0.0, 0.0, 0.691], [1.928, 0.0, 2.074], [1.928, 1.928, 3.457], [0.0, 1.928, 4.84], [0.0, 0.0, 6.223], [1.928, 0.0, 7.606], [1.928, 1.928, 8.989], [0.0, 1.928, 10.372], [0.0, 3.855, 0.691], [1.928, 3.855, 2.074], [1.928, 5.783, 3.457], [0.0, 5.783, 4.84], [0.0, 3.855, 6.223], [1.928, 3.855, 7.606], [1.928, 5.783, 8.989], [0.0, 5.783, 10.372], [3.855, 0.0, 0.691], [5.783, 0.0, 2.074], [5.783, 1.928, 3.457], [3.855, 1.928, 4.84], [3.855, 0.0, 6.223], [5.783, 0.0, 7.606], [5.783, 1.928, 8.989], [3.855, 1.928, 10.372], [3.855, 3.855, 0.691], [5.783, 3.855, 2.074], [5.783, 5.783, 3.457], [3.855, 5.783, 4.84], [3.855, 3.855, 6.223], [5.783, 3.855, 7.606], [5.783, 5.783, 8.989], [3.855, 5.783, 10.372]]}, "structure_after_relaxing": {"cell_A": [[7.71, 0.0, 0.0], [0.0, 7.71, 0.0], [0.0, 0.0, 11.024]], "symbols": ["Si", "Si", "Si", "Si", "Ge", "Si", "Si", "Ge", "Si", "Si", "Si", "Si", "Si", "Ge", "Si", "Si", "Ge", "Si", "Si", "Si", "Ge", "Ge", "Ge", "Si", "Si", "Si", "Ge", "Si", "Si", "Si", "Ge", "Si"], "positions_A": [[0.007, -0.021, 0.722], [1.907, -0.003, 2.103], [1.924, 1.942, 3.435], [0.004, 1.956, 4.792], [0.039, 0.004, 6.176], [1.932, -0.0, 7.622], [1.948, 1.916, 8.962], [0.03, 1.931, 10.367], [0.013, 3.875, 0.719], [1.93, 3.858, 2.072], [1.927, 5.768, 3.44], [0.027, 5.755, 4.813], [-0.012, 3.852, 6.175], [1.928, 3.856, 7.574], [1.925, 5.794, 8.984], [0.024, 5.779, 10.372], [3.848, 0.003, 0.7], [5.802, 0.02, 2.072], [5.786, 1.935, 3.433], [3.851, 1.952, 4.786], [3.817, -0.0, 6.17], [5.779, -0.005, 7.573], [5.761, 1.965, 8.961], [3.827, 1.955, 10.345], [3.84, 3.853, 0.699], [5.779, 3.836, 2.041], [5.783, 5.776, 3.44], [3.828, 5.758, 4.807], [3.867, 3.855, 6.169], [5.783, 3.86, 7.526], [5.786, 5.744, 8.984], [3.831, 5.756, 10.351]]}}, "superlattice_before_relaxing": {"cell_A": [[7.71, 0.0, 0.0], [0.0, 7.71, 0.0], [0.0, 0.0, 32.882]], "symbols": ["Si", "Si", "Si", "Si", "Si", "Si", "Si", "Si", "Si", "Si", "Si", "Si", "Si", "Si", "Si", "Si", "Si", "Si", "Si", "Si", "Si", "Si", "Ge", "Si", "Si", "Si", "Si", "Si", "Si", "Ge", "Si", "Ge", "Si", "Si", "Si", "Si", "Si", "Si", "Si", "Si", "Si", "Si", "Si", "Si", "Si", "Si", "Si", "Si", "Si", "Si", "Si", "Si", "Ge", "Si", "Si", "Ge", "Si", "Si", "Si", "Si", "Si", "Ge", "Si", "Si", "Ge", "Si", "Si", "Si", "Ge", "Ge", "Ge", "Si", "Si", "Si", "Ge", "Si", "Si", "Si", "Ge", "Si", "Si", "Si", "Si", "Si", "Si", "Si", "Si", "Si", "Ge", "Si", "Si", "Si", "Si", "Si", "Ge", "Si"], "positions_A": [[0.007, 7.708, 0.69], [1.924, 0.0, 2.053], [1.924, 1.924, 3.406], [0.004, 1.924, 4.763], [0.004, 7.71, 6.12], [1.924, 0.003, 7.488], [1.927, 1.927, 8.855], [0.028, 1.925, 10.241], [0.004, 3.859, 0.685], [1.924, 3.855, 2.053], [1.928, 5.786, 3.4], [0.007, 5.786, 4.757], [0.028, 3.855, 6.1], [1.924, 3.852, 7.487], [1.904, 5.783, 8.833], [0.005, 5.787, 10.219], [3.848, 0.02, 0.711], [5.786, 0.004, 2.048], [5.786, 1.928, 3.411], [3.851, 1.924, 4.763], [3.851, 7.706, 6.126], [5.787, 7.69, 7.468], [5.782, 1.902, 8.877], [3.826, 1.924, 10.242], [3.851, 3.835, 0.706], [5.786, 3.851, 2.048], [5.783, 5.782, 3.405], [3.848, 5.786, 4.757], [3.827, 3.858, 6.105], [5.786, 3.877, 7.466], [5.807, 5.807, 8.853], [3.852, 5.787, 10.22], [0.007, 7.708, 11.587], [1.924, 0.0, 12.95], [1.924, 1.924, 14.303], [0.004, 1.924, 15.66], [0.004, 3.859, 11.582], [1.924, 3.855, 12.95], [1.928, 5.786, 14.297], [0.007, 5.786, 15.654], [3.848, 0.02, 11.608], [5.786, 0.004, 12.945], [5.786, 1.928, 14.308], [3.851, 1.924, 15.66], [3.851, 3.835, 11.603], [5.786, 3.851, 12.945], [5.783, 5.782, 14.302], [3.848, 5.786, 15.655], [0.007, 7.69, 17.067], [1.907, 7.707, 18.449], [1.924, 1.942, 19.78], [0.004, 1.956, 21.138], [0.039, 0.004, 22.522], [1.932, 7.71, 23.967], [1.948, 1.916, 25.308], [0.03, 1.931, 26.713], [0.013, 3.875, 17.065], [1.93, 3.858, 18.418], [1.927, 5.768, 19.786], [0.027, 5.755, 21.159], [7.699, 3.852, 22.521], [1.928, 3.856, 23.919], [1.925, 5.794, 25.33], [0.024, 5.779, 26.718], [3.848, 0.003, 17.045], [5.802, 0.02, 18.418], [5.786, 1.935, 19.778], [3.851, 1.952, 21.132], [3.817, 7.71, 22.515], [5.779, 7.706, 23.919], [5.761, 1.965, 25.306], [3.827, 1.955, 26.691], [3.84, 3.853, 17.044], [5.779, 3.836, 18.387], [5.783, 5.776, 19.785], [3.828, 5.758, 21.153], [3.867, 3.855, 22.515], [5.783, 3.86, 23.872], [5.786, 5.744, 25.329], [3.831, 5.756, 26.696], [0.007, 7.69, 28.091], [1.907, 7.707, 29.473], [1.924, 1.942, 30.804], [0.004, 1.956, 32.162], [0.013, 3.875, 28.089], [1.93, 3.858, 29.442], [1.927, 5.768, 30.81], [0.027, 5.755, 32.183], [3.848, 0.003, 28.069], [5.802, 0.02, 29.442], [5.786, 1.935, 30.803], [3.851, 1.952, 32.156], [3.84, 3.853, 28.068], [5.779, 3.836, 29.411], [5.783, 5.776, 30.809], [3.828, 5.758, 32.177]]}, "superlattice_after_relaxing": {"cell_A": [[7.71, 0.0, 0.0], [0.0, 7.71, 0.0], [0.0, 0.0, 32.882]], "symbols": ["Si", "Si", "Si", "Si", "Si", "Si", "Si", "Si", "Si", "Si", "Si", "Si", "Si", "Si", "Si", "Si", "Si", "Si", "Si", "Si", "Si", "Si", "Ge", "Si", "Si", "Si", "Si", "Si", "Si", "Ge", "Si", "Ge", "Si", "Si", "Si", "Si", "Si", "Si", "Si", "Si", "Si", "Si", "Si", "Si", "Si", "Si", "Si", "Si", "Si", "Si", "Si", "Si", "Ge", "Si", "Si", "Ge", "Si", "Si", "Si", "Si", "Si", "Ge", "Si", "Si", "Ge", "Si", "Si", "Si", "Ge", "Ge", "Ge", "Si", "Si", "Si", "Ge", "Si", "Si", "Si", "Ge", "Si", "Si", "Si", "Si", "Si", "Si", "Si", "Si", "Si", "Ge", "Si", "Si", "Si", "Si", "Si", "Ge", "Si"], "positions_A": [[-0.002, 7.716, 0.67], [1.928, 0.009, 2.022], [1.93, 1.92, 3.393], [0.003, 1.922, 4.745], [0.005, 7.71, 6.108], [1.924, 0.003, 7.48], [1.927, 1.926, 8.851], [0.03, 1.922, 10.24], [0.001, 3.849, 0.683], [1.93, 3.846, 2.036], [1.928, 5.789, 3.373], [0.011, 5.787, 4.74], [0.029, 3.854, 6.086], [1.923, 3.851, 7.479], [1.904, 5.784, 8.828], [0.005, 5.789, 10.216], [3.857, 0.007, 0.671], [5.782, 0.0, 2.034], [5.78, 1.927, 3.395], [3.852, 1.922, 4.755], [3.85, 7.704, 6.117], [5.786, 7.689, 7.459], [5.782, 1.9, 8.874], [3.824, 1.924, 10.245], [3.853, 3.847, 0.674], [5.78, 3.854, 2.036], [5.781, 5.783, 3.395], [3.844, 5.787, 4.743], [3.825, 3.859, 6.094], [5.786, 3.877, 7.457], [5.807, 5.807, 8.849], [3.851, 5.787, 10.221], [0.01, 7.706, 11.593], [1.922, -0.004, 12.969], [1.917, 1.933, 14.308], [0.003, 1.927, 15.679], [0.004, 3.86, 11.576], [1.917, 3.86, 12.952], [1.923, 5.777, 14.322], [-0.005, 5.784, 15.682], [3.844, 0.019, 11.617], [5.787, 0.004, 12.95], [5.793, 1.93, 14.31], [3.852, 1.951, 15.646], [3.851, 3.837, 11.609], [5.793, 3.852, 12.944], [5.787, 5.781, 14.304], [3.86, 5.76, 15.659], [0.004, 7.715, 17.045], [1.904, 7.712, 18.434], [1.924, 1.946, 19.767], [0.008, 1.957, 21.135], [0.043, 0.004, 22.521], [1.933, 7.709, 23.974], [1.949, 1.917, 25.316], [0.032, 1.934, 26.727], [-0.002, 3.852, 17.032], [1.927, 3.854, 18.384], [1.923, 5.764, 19.764], [0.031, 5.754, 21.153], [7.701, 3.852, 22.52], [1.929, 3.857, 23.923], [1.925, 5.794, 25.339], [0.026, 5.776, 26.731], [3.852, 0.006, 17.04], [5.807, 0.026, 18.413], [5.787, 1.935, 19.781], [3.848, 1.953, 21.129], [3.814, 7.708, 22.512], [5.779, 7.705, 23.922], [5.761, 1.969, 25.314], [3.826, 1.958, 26.704], [3.857, 3.85, 17.028], [5.783, 3.83, 18.386], [5.788, 5.778, 19.777], [3.824, 5.757, 21.139], [3.866, 3.858, 22.511], [5.783, 3.861, 23.871], [5.786, 5.742, 25.338], [3.83, 5.753, 26.709], [0.007, 7.688, 28.104], [1.908, 7.706, 29.486], [1.923, 1.928, 30.833], [-0.005, 1.933, 32.19], [0.018, 3.877, 28.113], [1.931, 3.86, 29.482], [1.929, 5.782, 30.846], [0.02, 5.777, 32.216], [3.849, 0.003, 28.08], [5.803, 0.019, 29.456], [5.787, 1.934, 30.816], [3.859, 1.927, 32.181], [3.835, 3.853, 28.09], [5.779, 3.837, 29.429], [5.781, 5.777, 30.83], [3.834, 5.783, 32.217]]}, "run_times": ["r²SCAN+rVV10 relaxation of a strained layer in VASP, 2 runs (32 atoms): 722 to 1,071 s each on 16 vCPUs (AMD EPYC, Intel Xeon).", "r²SCAN and HSE06 levels of a strained layer in VASP, 2 runs (32 atoms): 415 to 1,055 s each on 16 vCPUs (AMD EPYC, Intel Xeon).", "r²SCAN levels of a strained layer, without and with spin–orbit coupling, in VASP, 2 runs (32 atoms): 419 to 505 s each on 16 vCPUs (AMD EPYC).", "r²SCAN relaxation of the superlattice in VASP (96 atoms): 525 s on 60 vCPUs (AMD EPYC)."]}